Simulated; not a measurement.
{"material": "amorphous Nb₀.₇Ta₀.₃O₂.₅ on monolayer WS₂", "family": "amorphous insulators on monolayer channels", "design": {"channel": "WS2", "host": "Nb", "guest": "Ta", "share": 0.3, "nitrogen": 0}, "what": "band alignment of amorphous Nb₀.₇Ta₀.₃O₂.₅ and monolayer WS₂, as the mean of 16 stacks", "method": "A stack is periodic, with one perfect trigonal prismatic sheet of 12 formula units between the two faces of a film of the insulator. The film was melted and quenched alone by the learned potential PET-MAD, with every mass set to 25 u, and four hydrogens on each face, which extra anions balance (two H₂O in an oxide). Restraints kept it within 21 Å, the anions apart, and each hydrogen on an anion near its face. That potential, with D3's dispersion, laid the sheet on the film and set the stack's height. Then r²SCAN+rVV10 relaxed its atoms for up to about eight steps at Γ, and r²SCAN at one other k-point lined up the sheet and the film's middle by the potentials at their atoms. The insulator's edges are medians over 6 cells of the glass alone, which PET-MAD quenched and r²SCAN relaxed. They are from PBE0 with 1/ε∞ of exact exchange, in one snapshot of PET-MAD's zero-point and 300 K vibrations. The sheet is cut from the 2H crystal, as r²SCAN+rVV10 relaxes that. Its edges are the free sheet's in HSE06, each moved as spin–orbit coupling moves r²SCAN's. The code is our DFT code, but for the crystal, the spin–orbit shifts and the glass's ε∞, which are VASP's. VASP is version 6.6.1, in our patched build r9 for the channel, and our patched build r10 for the permittivity. Stacks and cells of the glass are tested by their structures, with limits of our own, and those that fail are left out of the means. A stack fails if its film flew apart in the melt, if its film is polarised, if it holds a molecule of N₂, or if it partly crystallised. A cell of the glass fails for either of the last two reasons, and also counts as partly crystallised if neighbouring cations' bond-order vectors q₆ overlap by over 0.5 on average. One with a bond between two anions is also run in r²SCAN on 2×2×2 k-points, and fails unless it has a gap of at least 0.5 eV there. Any that fail several tests are counted under only one. The method's own check against measurements was made without these tests. A film counts as polarised if its ions' formal charges, such as −2 for O, add up to a dipole of over 15 e Å, or if its potential varies by over 1 eV with depth. That potential is r²SCAN's at the atoms, less the bulk glass's, averaged over each of six layers 3 Å deep, and without the part that the two surfaces share in the median of this design's films. In 1 of the 6 cells of the glass that count, the conduction edge passes over a different number of empty levels in the snapshot than at rest, so its shift with the vibrations is partly a change of level. PET-MAD gives forces in two ways, as the gradient of its energy and by a quicker direct prediction, which needn't agree with it. The glass alone was quenched with the gradient. The stacks, and the glasses in the method's own check against measurements, were quenched with the direct forces. The optical permittivity is from r²SCAN in VASP.", "check_against_measurements": {"summary": "This method failed its check, against 20 barriers for holes by photoemission on MoS₂ and WS₂ of one or more layers. A change of insulator was 1.31 eV off (root mean square), where 0.5 was allowed and predicting no change gives 1.28. The values were 1.0 eV off, and the worst, one each of TiO₂ and ZnO, 2.5 eV. Three changes of channel on silica were 0.95 eV off, against 0.57. Six conduction edges by internal photoemission were from 0.4 eV too low to 1.4 eV too high. These figures are from before hydrogen was tethered to the anions in the melt. The channel's gap, which the barrier for electrons subtracts, is unchecked, as are the density, the permittivity and the bonds.", "properties": {}}, "caveats": ["A stack has a gap if r²SCAN gives it over 0.3 eV at its one k-point. The others are averaged in, and the mean is unsound if they are the majority.", "By our own rule, a cell is partly crystallised if its cations' strongest Bragg peak is over half a perfect crystal's. Glassy ones have 0.15 to 0.4 of it, and some lie between.", "The hybrid's gaps of these glasses can miss those of real films by about 2 eV either way. Silica's is 9.9 eV against a measured 8.9 (Afanas'ev and Stesmans, 2000).", "The quick quench leaves defects in some films, such as molecules of water, or silicon with under four anions."], "caution": "Some of these results are doubtful; see the notes after them.", "percent_of_stacks_with_a_gap": 100.0, "channel_gap_ev": 2.09, "values": {"electron_barrier_ev": -0.072, "hole_barrier_ev": 2.998, "insulator_gap_ev": 5.015, "density_g_cm3": 4.607, "optical_permittivity": 4.019}, "standard_errors_of_sampling": {"electron_barrier_ev": 0.11, "hole_barrier_ev": 0.123, "insulator_gap_ev": 0.093, "density_g_cm3": 0.046, "optical_permittivity": 0.074}, "standard_deviation_between_stacks_ev": 0.387, "with_the_glass_edges_from": {"r2scan": {"electron_barrier_ev": -0.615, "hole_barrier_ev": 2.119}, "hse06": {"electron_barrier_ev": -0.279, "hole_barrier_ev": 2.805}, "dielectric_dependent_pbe0_at_rest": {"electron_barrier_ev": 0.066, "hole_barrier_ev": 3.218}}, "tests_of_the_structures": {"stacks": {"calculated": 16, "passed": 16}, "cells_of_the_glass": {"calculated": 6, "passed": 6}}, "estimate_for_four_sheets": {"how": "No such stack was calculated. Four free sheets' edges are placed by the potentials at their outermost sheet's atoms, in the monolayer's line-up. They are from a 6×6 k-mesh, which can widen the gap by about 0.1 eV.", "electron_barrier_ev": -0.037, "hole_barrier_ev": 3.379, "channel_gap_ev": 1.674}, "definitions": "The barrier for holes is the channel's valence edge less the insulator's, and that for electrons is the insulator's conduction edge less the channel's. By our own rule, the glass's valence edge passes over one filled level for every 20 anions, which in oxides usually puts it 0.2 to 0.7 eV under the highest, and with nitrogen can put it further. Its conduction edge passes over up to as many empty levels that are spread over fewer than ten atoms.", "notes_on_the_results": {"caveats": ["The barriers rest on the dipoles of the film's faces, which the potential and the assumed amount of hydrogen set, and the standard errors leave that out. The potential feels no long-range field, and nothing keeps a film unpolarised. So a stack's barriers are for the film's middle, between faces whose own can differ by up to 1 eV in the stacks that count. An insulator that is grown on a sheet may meet it quite differently, and its screening of the sheet's gap isn't included."]}, "run_times": ["r²SCAN and HSE06 on the channel in our DFT code, 2 runs (3 to 12 atoms): 22 to 28 s each on 16 vCPUs (AMD EPYC, Intel Xeon).", "melt and quench of the film with PET-MAD, 16 runs (117 atoms): 843 to 2,628 s each on 4 vCPUs (AMD EPYC, Intel Xeon).", "relaxation of the sheet on the film with PET-MAD and D3, 16 runs (153 atoms): 377 to 620 s each on 4 vCPUs (AMD EPYC).", "r²SCAN+rVV10 relaxation of the stack in our DFT code, 16 runs (153 atoms): 57 to 118 s each on 16 vCPUs (AMD EPYC).", "melt, quench and vibrations of the glass with PET-MAD, on its energy's gradient, 6 runs (105 atoms): 3,371 to 3,501 s each on 4 vCPUs (AMD EPYC).", "r²SCAN relaxation of the glass in our DFT code, 6 runs (105 atoms): 196 to 730 s each on 16 vCPUs (AMD EPYC).", "levels of the glass in our DFT code, once with HSE06 and twice with dielectric-dependent PBE0, 6 runs (105 atoms): 319 to 610 s each on 16 vCPUs (AMD EPYC, Intel Xeon)."]}